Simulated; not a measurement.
{"formula": "AlSnSe2", "space_group": "I4/mcm", "property": "Seebeck coefficient against doping and temperature", "of": {"carriers": "electrons"}, "method": {"name": "Boltzmann equation at a constant relaxation time, on HSE06's bands with spin–orbit coupling, as our own script fitted them to its levels and r²SCAN's", "program": "The DFT code and BoltzTraP2 26.3.1", "known_error": "In our tests on five undoped semimetals at 300 K, it had the wrong sign in two, and missed the measured coefficients by 8 to 79 μV/K, while it gave another, Fe₂VAl, a false gap of about 1 eV. In later tests with the DFT code on ScAs and WSi₂, whose bands overlap by over 1 eV, it had the right signs, and missed their small coefficients by up to 7 μV/K. Our only test on a doped crystal whose bands overlap by over 0.1 eV in r²SCAN was Cu₃SbSe₄, which is really a semiconductor, and there it missed measured coefficients by up to 370 μV/K."}, "notes": ["Each mass is that of one parabolic band with as many electrons and the same conductivity or Seebeck coefficient. Those are of the electrons alone, and count the undoped crystal's own among them.", "The values without an axis are for grains of all orientations side by side.", "While one sign of carrier conducts, the coefficient depends on how the relaxation time changes with energy, and not on its length. The second set of values has scattering in proportion to the density of states, which in doped crystals missed measurements by more, nearly always falling short, and sometimes had the wrong sign. Among undoped semimetals it had the measured sign in CoSi, NbP, NbAs, TaAs and ScAs, but on r²SCAN's bands not in Fe₂VAl.", "Doping only moves the Fermi level in the static crystal's bands, which is crude at 10²¹ per cm³. Phonon drag and polarons are left out, and whether the crystal can be so doped or so heated isn't calculated."], "caution": "Some of these results are doubtful; see the notes after them.", "values": {"net_doping_per_cm3": [1e+18, 1e+19, 1e+20, 1e+21], "seebeck_coefficient_microvolt_per_K": {"300 K": [-3, -3, -2, -2], "600 K": [-4, -4, -3, -1], "900 K": [-5, -5, -5, -2]}, "seebeck_coefficient_with_scattering_by_density_of_states_microvolt_per_K": {"300 K": [29, 29, 31, 20], "600 K": [44, 44, 45, 39], "900 K": [57, 57, 57, 54]}, "seebeck_coefficient_by_axis_microvolt_per_K": {"a": {"300 K": [-35, -35, -36, -31], "600 K": [-64, -64, -63, -51], "900 K": [-85, -84, -83, -67]}, "c": {"300 K": [7, 7, 8, 12], "600 K": [15, 15, 16, 24], "900 K": [19, 19, 20, 29]}}, "conductivity_over_relaxation_time_1e18_per_ohm_m_s": {"300 K": [260, 260, 260, 270], "600 K": [260, 260, 260, 260], "900 K": [260, 260, 260, 260]}, "conductivity_over_relaxation_time_by_axis_1e18_per_ohm_m_s": {"a": {"300 K": [90, 91, 95, 130], "600 K": [91, 91, 95, 130], "900 K": [90, 90, 93, 130]}, "c": {"300 K": [600, 600, 590, 530], "600 K": [590, 590, 590, 530], "900 K": [590, 590, 580, 530]}}, "undoped_seebeck_coefficient_microvolt_per_K": {"300 K": -3, "600 K": -4, "900 K": -5}, "undoped_seebeck_coefficient_with_scattering_by_density_of_states_microvolt_per_K": {"300 K": 29, "600 K": 44, "900 K": 57}, "undoped_seebeck_coefficient_by_axis_microvolt_per_K": {"a": {"300 K": -35, "600 K": -64, "900 K": -85}, "c": {"300 K": 7, "600 K": 15, "900 K": 19}}, "undoped_conductivity_over_relaxation_time_1e18_per_ohm_m_s": {"300 K": 260, "600 K": 260, "900 K": 260}, "undoped_conductivity_over_relaxation_time_by_axis_1e18_per_ohm_m_s": {"a": {"300 K": 90, "600 K": 91, "900 K": 90}, "c": {"300 K": 600, "600 K": 590, "900 K": 590}}, "undoped_carriers_of_each_sign_per_cm3": {"300 K": 1.4e+21, "600 K": 1.4e+21, "900 K": 1.5e+21}, "fermi_level_above_the_conduction_band_bottom_eV": {"300 K": [0.48, 0.48, 0.49, 0.56], "600 K": [0.47, 0.47, 0.48, 0.56], "900 K": [0.46, 0.46, 0.47, 0.55]}, "conductivity_mass_in_electron_masses": {"300 K": [0.58, 0.58, 0.59, 0.61], "600 K": [0.59, 0.59, 0.59, 0.62], "900 K": [0.61, 0.61, 0.61, 0.64]}, "seebeck_mass_in_electron_masses": {"300 K": [1.4, 1.4, 1.5, 1.7], "600 K": [1.4, 1.4, 1.4, 1.5], "900 K": [1.3, 1.3, 1.3, 1.4]}, "highest_power_factor_over_relaxation_time_1e10_W_per_m_K2_s": {"300 K": 0.19, "600 K": 0.34, "900 K": 0.67}, "doping_at_that_power_factor_per_cm3": {"300 K": 1e+17, "600 K": 1e+17, "900 K": 1e+17}, "seebeck_coefficient_at_that_power_factor_microvolt_per_K": {"300 K": -3, "600 K": -4, "900 K": -5}, "overlap_of_these_bands_eV": 1.16}, "structure": {"cell": {"a": 8.138, "c": 6.295}, "sites": [["Al", "4b", 0, 0.5, 0.25], ["Sn", "4c", 0, 0, 0], ["Se", "8h", 0.1591, 0.6591, 0]], "relaxed_in": "r²SCAN+rVV10", "starting_structure": "a calculated one from the Alexandria database"}, "ground_state": {"method": "r²SCAN+rVV10", "program": "dft", "energy_above_hull_meV_per_atom": 75, "magnetic_order": "none"}, "notes_on_the_results": {"notes": ["The bands are r²SCAN's, corrected by a fit to HSE06's own levels at 48 k-points. Near the edges the fit misses a point that is left out of it by about 5 meV, on average.", "The bands have an overlap of 1.16 eV, against an overlap of 1.27 eV in r²SCAN with spin–orbit coupling. A narrow gap or an overlap can change much with the method, and these results with it.", "Within 0.3 eV of their bottom, the conduction bands have minima at the zone-boundary point k = (0.5, 0.5, 0) (2 valleys). Here k is in the reciprocal axes of the conventional cell. Valleys with a barrier of under 15 meV between them count as one.", "BoltzTraP2 interpolated the bands from 664 k-points that symmetry leaves distinct, and misses further points in and around the overlap by about 6 meV.", "If the real crystal has a gap, even HSE06 may leave it too narrow or closed, since the structure was relaxed without one, which can move the bonds that set it.", "The undoped crystal's own electrons and holes change the coefficient by 10 μV/K or more up to 10²¹ per cm³ at 300 K, up to 10²¹ at 600 K and up to 10²¹ at 900 K, and the second set's often at heavier doping and lower temperature too. Those values hang on the overlap, and on giving electrons and holes the same relaxation time.", "The undoped values hang on the overlap, and the coefficient above all on the assumption that electrons and holes have the same relaxation time. At 300, 600 and 900 K the two sets disagree even in its sign, so the bands alone don't settle it.", "The highest power factor is sought among the dopings of 10¹⁷ to 10²¹ per cm³ that give the coefficient the carriers' own sign, and leave the Fermi level within 0.5 eV of the overlap. At 300, 600 and 900 K it is still rising at one of those limits. At 300, 600 and 900 K its coefficient is under 100 μV/K in size, so the carriers' own conduction of heat would leave a poor thermoelectric."]}, "run_times": {"this_property": ["r²SCAN single point, 2 runs (8 atoms): 5 s (45 k-points) and 13 s (8×8×8 k-mesh) on 4 vCPUs (AMD EPYC).", "r²SCAN single point with band energies (8 atoms, 256 k-points, bands at 146 k-points): 11 s on 16 vCPUs (AMD EPYC).", "r²SCAN+SOC single point with band energies, 11 runs (8 atoms, 256 k-points): from 6 s (bands at 4 k-points) to 41 s (bands at 126 k-points) on 16 vCPUs, summing to 3.3 min.", "Gaussian-process model of a hybrid's correction to the bands, 4 runs: 2 s each on 4 vCPUs (AMD EPYC), summing to 8 s.", "HSE06+SOC single point with band energies, 3 runs (8 atoms, 3×3×3 k-mesh, light settings): from 32 s to 2.4 min (both of those: bands at 12 k-points) on 16 vCPUs, summing to 3.6 min.", "BoltzTraP2, band interpolation and Boltzmann transport (8 atoms, 6 bands, 664 irreducible k-points): 22 s on 4 vCPUs (AMD EPYC).", "BoltzTraP2, band interpolation and search for valleys (8 atoms, 6 bands, 664 irreducible k-points): 18 s on 4 vCPUs (AMD EPYC).", "Together these used 2.0 vCPU-hours."]}}